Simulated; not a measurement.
{"property": "migration barrier, by several methods", "host": "InGaZnO4", "host_structure": "ordered crystalline", "defect": "interstitial W", "charge": 4, "unpaired_electrons": 0, "definition": "The highest point of the lowest path that was found on which the guest can travel without end in at least one direction, counted from the defect's lowest form (a form is a relaxed local minimum), at a fixed charge and spin. As for diffusion in equilibrium, the path needn't pass through that form, though a guest that starts there has to get out of it first. The guest may take a host atom's site while that atom stays beside it (within 3.3 Å for the lowest form, unless the path has a lower one, and about 4.6 Å on the way, or 0.3 Å more in the larger cell). It leaves out the energy to form the defect, and any trapping at others. That path is r²SCAN's, for travel along [0 1 0]. A rough first look in r²SCAN tried the charges +6, +5, +4, +3 and +2. This one was taken as the lowest of those over part of the gap. It needn't be the stable one at a given Fermi level.", "in_every_method": "The structures are r²SCAN's, in fixed supercells on the host's r²SCAN lattice, and the other methods' values are at those. A method shares the doubts of those that it builds on. There is no zero-point, thermal or spin–orbit term, and the two functionals have no added dispersion term. The values are for supercells with no spin polarisation, and a state with opposite moments on two parts of the defect can be lower. A charged cell has a uniform background, and no correction, which would nearly cancel in a barrier.", "check_against_measurements": "The only measured barriers of interstitials in oxides were of H, Li and He in TiO₂, SnO₂ and In₂O₃. The methods agreed far better with each other than with those. The search can miss a lower form or path, which no later method would mend, and a measured barrier can include trapping or be along a harder direction.", "methods": [{"method": "r²SCAN", "program": "dft", "how": "Plane-wave PAW DFT, on the host's r²SCAN lattice, with the supercell fixed and all atoms free. Forms were relaxed from many starts and joined by climbing-image elastic bands, in r²SCAN at 420 eV, in 84 sites with one mean-value k-point. The search then went on from its low forms and hops in 252 sites with one mean-value k-point. In all it took 239 relaxations and 217 bands in r²SCAN. r²SCAN's barrier is from single points on the deciding structures, at 520 eV with 2×2×2 k-points. Those runs were made earlier, and aren't among the times below.", "known_error": "It missed 5 measured barriers in oxides by 0.42 eV on average (at worst 1.16 too low).", "doubts": ["Some of these results are doubtful; see the notes after them."], "barrier_eV": 0.97, "notes_on_the_results": {"doubts": ["In r²SCAN a form with the displaced host atom further from the guest, or the host further rearranged, lies up to 0.8 eV below the lowest compact form. It isn't the zero here, so the barrier may be too low by that much, or the defect may break up before it travels."]}}, {"method": "HSE06", "program": "dft", "how": "r²SCAN's value, plus the change from r²SCAN to HSE06 in self-consistent single points, in 84 sites at 520 eV with one mean-value k-point.", "known_error": "It missed 5 measured barriers in oxides by 0.44 eV on average (at worst 1.17 too low).", "barrier_eV": 1.15}, {"method": "RPA+ on r²SCAN's orbitals", "program": "dft", "how": "r²SCAN's value, plus the change from r²SCAN to exact exchange with random-phase correlation and a local short-range correction, evaluated once on r²SCAN's orbitals. That is for the whole cell of 84 sites at 500 eV, without the cores' correlation, at the one k-point (½, ½, 0).", "known_error": "It missed 5 measured barriers in oxides by 0.47 eV on average (at worst 1.16 too low). Another k-point moved its change by up to 0.24 eV in a test with a small gap, and by 0.03 or less in four others.", "barrier_eV": 1.25, "each_run_with_its_scf": ["22.1 minutes on 32 vCPUs, with 23 GiB", "28.9 minutes on 32 vCPUs, with 23 GiB"]}, {"method": "RPA+ on HSE06's orbitals", "program": "dft", "how": "HSE06's value, plus the change from HSE06 to exact exchange with random-phase correlation and a local short-range correction, evaluated once on HSE06's orbitals. That is for the whole cell of 84 sites at 500 eV, without the cores' correlation, at the one k-point (½, ½, 0).", "known_error": "It missed 5 measured barriers in oxides by 0.47 eV on average (at worst 1.16 too low). Other k-points moved its change by up to 0.05 eV in five hops in Si and Ge.", "barrier_eV": 1.25, "each_run_with_its_scf": ["29.4 minutes on 32 vCPUs, with 34 GiB", "30.0 minutes on 32 vCPUs, with 34 GiB"]}, {"method": "CCSD(T) embedded in RPA+", "program": "dft", "how": "The value in RPA+ on HSE06's orbitals, plus the change when coupled cluster with singles, doubles and perturbative triples replaces it for a region around the defect, in the same cell and at the same k-point. It keeps about 8 to 11 virtual natural orbitals for each occupied one, with an MP2 correction for more. The rest of the crystal stays in RPA+.", "known_error": "It missed 5 measured barriers in oxides by 0.46 eV on average (at worst 1.13 too low). A larger region or more virtual orbitals moved it by up to 0.03 eV in five simple closed-shell hops.", "why_null": "It wasn't run, since a region of whole shells, with all the nearest neighbours of the atoms that change, would have over about 48 occupied orbitals, the limit that was set for these machines' memory.", "barrier_eV": null}], "structures": {"about": "r²SCAN's places in the smaller cell, in Å, of the atoms near the change, at the minimum and then at the saddle, where like atoms are paired by nearness. The saddle needn't lie beside the minimum, so the arrows needn't show a single hop, and an atom's periodic image may be nearer to the guest than the place that is shown.", "unit_cell_ang": [[5.758, 0.0, 0.0], [0.0, 3.296, 0.0], [-2.003, 0.0, 8.598]], "supercell_ang": [[3.755, 0.0, 8.598], [-5.758, 9.887, 0.0], [-5.758, -9.887, 0.0]], "atoms": ["W 0.00 0.00 0.00 → 0.46 -0.80 0.12", "O 0.36 -0.93 1.68 → 0.28 -1.47 1.92", "O -1.02 1.66 -0.03 → -1.35 2.18 -0.19", "O 1.70 0.62 -0.17 → 1.52 0.62 -0.26", "O -1.52 -1.12 -0.12 → -1.34 -0.93 -0.12", "O 1.46 -2.70 -0.40 → 1.54 -2.37 -0.07", "Ga -1.57 -1.17 2.05 → -1.59 -1.16 2.16", "Ga -1.37 2.13 1.91 → -1.41 2.18 1.77", "Zn 1.44 -2.78 1.58 → 1.58 -3.02 1.87", "Zn 1.66 0.66 2.08 → 1.58 0.76 1.99", "In -2.51 0.61 -1.42 → -2.38 0.66 -1.33", "In 0.60 2.39 -1.87 → 0.48 2.31 -1.46", "O -0.47 0.56 -2.13 → -0.50 0.63 -2.39", "In -2.46 4.00 -1.42 → -2.37 3.89 -1.29", "Ga 0.47 -1.14 4.43 → 0.48 -1.16 4.44", "In 0.67 -1.44 -2.13 → 0.57 -1.23 -2.45", "O 1.27 -2.68 3.84 → 1.32 -2.77 4.01", "O -1.32 -1.15 3.94 → -1.35 -1.14 4.04", "O -2.37 0.51 2.07 → -2.31 0.51 2.00", "O 0.51 2.20 2.20 → 0.44 2.25 2.10", "O -2.28 3.73 1.76 → -2.33 3.81 1.92", "O -0.59 4.00 -2.35 → -0.52 3.94 -2.34", "O -2.35 -2.81 1.95 → -2.37 -2.78 1.91", "O -3.30 2.25 -2.43 → -3.33 2.23 -2.43", "O 1.38 0.49 4.12 → 1.29 0.48 3.98", "O 0.45 -4.41 2.00 → 0.44 -4.51 2.08", "O 1.46 3.76 -0.43 → 1.48 3.81 -0.33"]}, "run_times": ["r²SCAN single point, in the DFT code, 2 runs (85 atoms): 10 s each on 16 vCPUs (AMD EPYC).", "HSE06 single point, in the DFT code, 2 runs (85 atoms): 82 to 86 s each on 16 vCPUs (AMD EPYC).", "RPA+ single point on r²SCAN's orbitals, in the DFT code, 2 runs (85 atoms): 1,330 to 1,735 s each on 32 vCPUs (AMD EPYC, Intel Xeon).", "RPA+ single point on HSE06's orbitals, in the DFT code, 2 runs (85 atoms): 1,765 to 1,801 s each on 32 vCPUs (AMD EPYC)."]}